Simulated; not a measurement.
{"formula": "Ba2NiPdZn6", "space_group": "Fm-3m", "property": "plasma frequency and Fermi velocity", "method": {"name": "r²SCAN", "program": "The DFT code and BoltzTraP2 26.3.1", "known_error": "In our tests on 28 metals, its plasma frequencies missed the measured ones by 13% in the median and were mostly too high, most of all in the magnets Fe and FeSn, at 1.7 and 2.6 times the measured."}, "notes": ["BoltzTraP2 interpolated the bands from 1540 irreducible k-points. The sums over the Fermi surface are at 300 K, without spin–orbit coupling. The plasma frequency is Drude's, unscreened. All electrons are taken to have one mean free path λ, which isn't calculated. Correlations that make electrons heavier are left out."], "structure": {"cell": {"a": 9.607}, "sites": [["Ba", "8c", 0.25, 0.25, 0.25], ["Ni", "4a", 0, 0, 0], ["Pd", "4b", 0.5, 0.5, 0.5], ["Zn", "24e", 0.242, 0, 0]], "relaxed_in": "r²SCAN", "starting_structure": "a calculated one from the Alexandria database"}, "values": {"plasma_frequency_eV": 2.8, "rms_fermi_velocity_1e5_m_per_s": 4.64, "resistivity_times_mean_free_path_1e-16_ohm_m2": 32.4}, "ground_state": {"method": "r²SCAN", "program": "dft", "energy_above_hull_meV_per_atom": 57, "magnetic_order": "none"}, "notes_on_the_results": {"notes": ["On their own k-mesh, these sums have 0.31 states per eV and atom at the Fermi level."]}, "run_times": {"this_property": ["r²SCAN single point with band energies, 2 runs (10 atoms, 6×6×6 k-mesh): 13 s (bands at 20 k-points) and 19 s (bands at 45 k-points) on 4 vCPUs (AMD EPYC).", "r²SCAN single point with band energies, 9 runs (10 atoms, 6×6×6 k-mesh): from 11 s (bands at 220 k-points) to 36 s (bands at 1,540 k-points) on 16 vCPUs (AMD EPYC), summing to 3.2 min.", "BoltzTraP2, band interpolation and Boltzmann transport, 6 runs (10 atoms, 5 bands): from 6 s (20 irreducible k-points) to 44 s (1,540 irreducible k-points) on 4 vCPUs (AMD EPYC), summing to 81 s.", "Together these used 58 vCPU-minutes."]}}